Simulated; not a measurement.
{"step": "chd* → cyclo[CH2CHCHCHCHCH]* + H*", "covered_by": "O*, 12 in the cell, or 10.7 a nm²", "abbreviations": {"chd": "1,3-cyclohexadiene, C6H8"}, "face": "Mo(110)", "about": "Part of a network of reactions for the thermal atomic layer deposition of Mo on itself. The slab was cut from the crystal at rev-vdW-DF2's lattice (a = 3.149 Å), and is 6.7 Å thick, with its lowest 50% of atoms held. In rev-vdW-DF2's tests of this slab with Cl, CO and an adatom, a finer k-mesh than the energies' moved an energy of adsorption by up to 0.03 eV (1.5%), a wider cell (where the site was the same) by 0.02 eV (0.8%), and more held layers by 0.02 eV (0.9%), where the percentages are of those energies' mean size. ", "method": "Plane-wave PAW DFT in our DFT code. rev-vdW-DF2 made the structures and vibrations, from starts that learned potentials proposed, and r²SCAN+rVV10, optB88-vdW and RPBE are single points on those structures. optB88-vdW is close kin to rev-vdW-DF2, so their agreement shows little. RPBE has no dispersion, so it binds large fragments too weakly, to the slab and to each other. A star marks what is adsorbed. Energies are electronic, with no zero-point energy unless they say so. PET-MAD ran with D3 dispersion. The slab is Mo64, with its lowest 32 atoms held, in a cell of 1.12 nm² by 25 Å, with a dipole correction. Its k-mesh is 2×2 shifted for structures and 3×3 for energies, which are extrapolated from a Gaussian smearing of 0.2 eV. Each energy had a search for lower electronic states. rev-vdW-DF2's also tested for a magnet, and the other methods have spin only where it found one. In a bond or a structure the slab's atoms are marked (s) and the layer's (l), and z is from the slab's highest atom under the layer alone. Atoms count as bonded within 1.22 times the sum of their covalent radii plus 0.1 Å, and hollows of different stacking aren't told apart. Wavenumbers are with the slab held still, so by the reduced mass the stretch of a bond to one of its atoms is too low, by up to about half where that atom is much the lighter. The layer is held still too, so the stretch of a heavy atom's bond to one of its light atoms can be several times too low. The layer's copies are spectators, and whatever the equation names is added to them. Every structure has that same count, which stay whole on the slab but are arranged anew, and its energy is taken against the layer alone, as its own search arranged it, which needn't be the lowest way. What is added can squeeze the spectators into the rest of a small cell, which can cost more than on a wide face at this coverage. Only a metal atom that is added, bare or in a complex, may bond to spectators, and not if one of its ligands is their like. Any other bond to one counts as another species, and so as another step. Whether such a layer would form, or last at a process's temperature, isn't tested here. Each reactant and product is at its lowest found, in a cell of its own with the whole layer.", "the_layer_alone_in_rev-vdW-DF2": {"copies_by_their_bonds": {"O to 3 Mo": 11, "O to 4 Mo": 1}}, "search": "The learned potential PET-MAD began 18 scans and 40 guesses with the bonds half made, tried tops in 64 further arrangements of the spectators, and refined the lowest. DFT tried 2 of its lowest paths, and a lower one may exist. Moves between sites, of the spectators too, are taken to be faster than the step.", "known_errors": ["Against 15 barriers of small molecules on Ru, Rh, Ir and NiAl, derived from measurements (three are those of functionals that match molecular beams, one of them RPBE), the mean absolute error was 0.41 eV (46% of the mean size) in rev-vdW-DF2, 0.50 (55%) in r²SCAN+rVV10, 0.35 (39%) in optB88-vdW and 0.16 (18%) in RPBE. On average rev-vdW-DF2 put the 7 from the gas 0.56 eV (77%) too low, the 5 splittings on the surface 0.29 eV (31%) too low and the 3 recombinations 0.28 eV (22%) too high. In rev-vdW-DF2, 29 differences between them of over 0.2 eV (0.87 on average) were 58% off, and 86% had the right sign. So rev-vdW-DF2 missed our pass mark (0.2 eV and 25%, with differences under 50% off and 85% right in sign). RPBE met it. Trends between faces are barely tested. No measured case had a halogen, a precursor or a large ligand, or was on Mo or a silicide.", "That check is of clean faces. Among spectators only two values were checked, water's binding among O on Ru and CO's barrier to burning among O on Rh (with 0.44 of a layer, against the measured 0.5), and the mean absolute error was 0.18 eV (20% of the mean size) in rev-vdW-DF2, 0.33 (37%) in r²SCAN+rVV10, 0.18 (21%) in optB88-vdW and 0.27 (30%) in RPBE. These are too few for a pass.", "A lower arrangement may exist. A fragment that is no step's reactant has seldom had such a start.", "Of 161 random states and tops on covered faces, a search twice as long from another seed found one lower by over 0.1 eV for 29 (18%), by 1.12 eV at most, and only a higher one for 25. It found one for 1 of the 2 that had none.", "In 14 random cases with no spin in the narrower cells, VASP's r²SCAN+rVV10 gave the saddles' heights over their two ends within 0.008 eV of this program's on average (1.0% of their mean size), and 0.04 eV at worst."], "outcome": "The top is a saddle that was converged on DFT's forces, with a negative curvature along its mode. DFT relaxations from its two sides gave the structures before and after it. Those could stop at 0.05 eV/Å, so either may be a shelf and no true minimum.", "top_above_the_reactants_eV": {"covered": {"rev-vdW-DF2": 0.33, "r²SCAN+rVV10": 0.35, "optB88-vdW": 0.4, "RPBE": 0.47, "range": "0.14 eV, 36% of their mean size (0.07 eV without RPBE)"}, "clean": {"rev-vdW-DF2": 0.24, "r²SCAN+rVV10": 0.27, "optB88-vdW": 0.27, "RPBE": 0.29}}, "top_above_the_free_molecule_eV": {"covered": {"r²SCAN+rVV10": -2.08, "optB88-vdW": -1.56, "RPBE": 0.3, "signs": "differ, but only by RPBE's"}, "clean": {"rev-vdW-DF2": -2.43, "r²SCAN+rVV10": -2.77, "optB88-vdW": -2.18, "RPBE": -0.71}}, "rise_of_the_top_from_the_clean_face_eV": {"r²SCAN+rVV10": 0.69, "optB88-vdW": 0.62, "RPBE": 1.01, "signs": "agree"}, "rates": {"about": "By transition-state theory, at kT/h over the highest in free energy of the top and the two sides, with no tunnelling, diffusion or count of equivalent paths. Where two fragments meet, a constant is per site, and is to be multiplied by both coverages. The adsorbate's atoms vibrate harmonically on a rigid slab, with imaginary modes and those under 50 cm⁻¹ raised to that, which understates the entropy of what is loosely bound. They leave out the layer's own vibrations and the entropy of its arrangements. The products apart have no energy here, so no rise to them is counted.", "°C": [200, 300, 400], "forward": {"rev-vdW-DF2_zero_point_change_to_the_top_eV": -0.14, "rev-vdW-DF2_prefactor_over_the_top_at_300_°C_per_s": "2.7e+12", "log10_rate_constant_per_s": {"rev-vdW-DF2": [10.4, 10.8, 11.1], "r²SCAN+rVV10": [10.1, 10.6, 10.9], "optB88-vdW": [9.6, 10.1, 10.5], "RPBE": [8.9, 9.6, 10.0], "range": [1.5, 1.2, 1.1], "range_without_RPBE": [0.8, 0.7, 0.6]}}, "from_the_gas": {"about": "Of an ideal gas that is trapped at every collision, and then either leaves or takes this step, on 15 sites a nm². It assumes a free way to where the path begins, which may be a ready hole in the layer, so the real chance may be orders of magnitude lower.", "collisions_per_site_and_s_at_10_Pa": [9000.0, 8200.0, 7600.0], "log10_chance_per_collision_if_the_way_in_is_free": {"rev-vdW-DF2": [0.0, 0.0, 0.0], "r²SCAN+rVV10": [0.0, 0.0, 0.0], "optB88-vdW": [0.0, 0.0, 0.0], "RPBE": [-8.2, -7.8, -7.4], "range": [8.2, 7.8, 7.4], "range_without_RPBE": [0.0, 0.0, 0.0]}}}, "in_rev-vdW-DF2": {"apart": {"chd*": "C to 1 Mo (×2); C to 2 Mo (×2)", "H*": "H to 2 Mo"}, "along_the_path": {"before": {"eV_against_the_top_on_the_structures_mesh": -0.33, "parting_C10–H12_Å": 1.1, "bonded": "C to 1 Mo (×2); C to 2 Mo (×2)"}, "top": {"eV_against_the_top_on_the_structures_mesh": 0.0, "parting_C10–H12_Å": 1.56, "bonded": "C to 1 Mo (×4); C to 2 Mo; H to 2 Mo"}, "after": {"eV_against_the_top_on_the_structures_mesh": -0.17, "parting_C10–H12_Å": 2.15, "bonded": "C to 1 Mo (×4); C to 2 Mo; H to 3 Mo"}}, "at_the_top": {"bonds_to_the_slab_Å": {"C1–Mo(s)": [2.34], "C3–Mo(s)": [2.25], "C5–Mo(s)": [2.49, 2.49], "C10–Mo(s)": [2.49], "H12–Mo(s)": [1.83, 2.01], "C13–Mo(s)": [2.47]}, "own_bonds_Å": {"C1–C3": 1.41, "C3–C5": 1.47, "C5–C7": 1.54, "C7–C10": 1.51, "C1–C13": 1.47, "C10–C13": 1.44}, "bader_charge_e": -0.62, "bader_charges_e": {"C1": -0.18, "C3": -0.18, "C5": -0.3, "C7": 0.04, "C10": -0.09, "C13": -0.2}, "work_function_eV": {"the_layer_alone": 5.94, "with_it": 5.11}, "wavenumbers_cm-1": "694i 129 140 185 246 288 313 356 452 509 554 587 758 812 838 851 886 893 918 945 975 1010 1036 1056 1091 1114 1149 1214 1277 1325 1340 1366 1416 1438 1588 2888 2974 2986 3042 3056 3059 3066", "to_the_nearest_spectators_Å": ["H2–O(l) 2.34", "H4–O(l) 2.43", "H14–O(l) 2.47"], "structure_Å": "C1 0.00 0.00 2.08; H2 1.06 -0.08 2.35; C3 -0.82 -1.15 2.07; H4 -0.42 -2.12 2.40; C5 -2.27 -0.93 1.95; H6 -2.83 -1.84 2.20; C7 -2.74 0.26 2.80; H8 -2.51 0.05 3.86; H9 -3.83 0.41 2.74; C10 -1.99 1.51 2.41; H11 -2.26 2.46 2.89; H12 -2.96 1.62 1.20; C13 -0.60 1.34 2.07; H14 0.08 2.17 2.31; Mo(s) -0.88 -0.42 -0.05; Mo(s) -3.57 -0.42 -0.11; Mo(s) -1.68 2.21 0.04; Mo(s) -4.40 2.20 -0.08; O(l) 2.27 1.41 1.03; O(l) -1.47 -3.85 1.05; O(l) 1.33 3.92 1.10"}}, "doubts": ["The barrier to getting through the layer from the gas has no estimate here, and may be what limits this step."], "run_times": ["a search for a fragment's layers with the learned potential PET-MAD (89 atoms): 1,288 s on 16 vCPUs (AMD EPYC).", "anneals by molecular dynamics, and relaxations with a learned potential, and not DFT (76 atoms): 125 s on one shared H100.", "relaxations with a learned potential, and not DFT (76 atoms): 2 s on one shared H100.", "rev-vdW-DF2 relaxation of a slab in our DFT code, 5 runs (76 atoms): 40 to 65 s each on 16 vCPUs (AMD EPYC, Intel Xeon).", "rev-vdW-DF2 single point on a slab in our DFT code, with a search for lower electronic states, 4 runs (76 to 90 atoms): 20 to 672 s each on 16 vCPUs (AMD EPYC, Intel Xeon).", "a search for a fragment's poses with the learned potential PET-MAD (78 atoms): 209 s on 16 vCPUs (AMD EPYC).", "a search for a step's saddles with the learned potential PET-MAD, 2 runs (78 to 90 atoms): 297 to 1,001 s each on 16 vCPUs (AMD EPYC).", "a search for a fragment's poses among spectators with the learned potential PET-MAD (90 atoms): 293 s on 16 vCPUs (AMD EPYC).", "rev-vdW-DF2 search for a saddle and its ends in our DFT code, with the learned potential PET-MAD choosing the steps (90 atoms): 597 s on 16 vCPUs (AMD EPYC).", "r²SCAN+rVV10 single point on a slab in our DFT code, with a search for lower electronic states, 2 runs (76 to 90 atoms): 150 to 345 s each on 16 vCPUs (AMD EPYC, Intel Xeon).", "optB88-vdW single point on a slab in our DFT code, with a search for lower electronic states, 2 runs (76 to 90 atoms): 68 to 89 s each on 16 vCPUs (AMD EPYC).", "RPBE single point on a slab in our DFT code, with a search for lower electronic states, 2 runs (76 to 90 atoms): 35 to 66 s each on 16 vCPUs (AMD EPYC, Intel Xeon).", "rev-vdW-DF2 force constants of an adsorbate by finite differences in our DFT code, 3 runs (90 atoms): 595 to 1,704 s each on 16 vCPUs (AMD EPYC, Intel Xeon)."]}